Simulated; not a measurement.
{"formula": "FeAsO4", "space_group": "Pmn2_1", "property": "magnetocrystalline anisotropy and orbital moments", "method": {"name": "r²SCAN with spin–orbit coupling, in the projected form, by second variation, without the spins' canting", "program": "dft", "known_error": "On insulators with first-row d³ or high-spin d⁵ ions in our tests, it missed the measured anisotropy by up to 0.35 meV per magnetic atom. On eight of those in the DFT code, second variation missed by up to 0.13 meV, which was half of that crystal's measured value, and gave the wrong sign for one with a tiny anisotropy. r²SCAN has no unique form for spins that can tilt. On 60 random magnets with small cells, in the DFT code but with older PAW data and coarser k-meshes, the spin–orbit part in its multicollinear form, which we trust less, differed from the projected form's by a median of 21%, and had the other sign for 6."}, "notes": ["In the calculated order, spins are opposed in all of the Fe–Fe pairs at 3.76 Å and in none at 4.70 Å. The real crystal's pattern can be another.", "The anisotropy is for 0 K, and includes the dipolar energy. We haven't tested the orbital moments against measurements.", "An element's sites are numbered as they come in the structure.", "The remaining notes are on the crystal's structure and ground state.", "In our tests on oxides, the gap in r²SCAN with a U missed measured ones by 0.5 eV on average, and was about as often too wide as too narrow.", "r²SCAN+U can choose the wrong magnetic order, or give one to a crystal that really has none."], "caution": "Some of these results are doubtful; see the notes after them.", "structure": {"cell": {"a": 5.799, "b": 4.896, "c": 4.697}, "sites": [["Fe", "2a", 0, 0.0486, 0], ["As", "2a", 0, 0.6416, 0.434], ["O", "2a", 0, 0.3301, 0.2977], ["O", "2a", 0, 0.6891, 0.7845], ["O", "4b", 0.2222, 0.8299, 0.2867]], "relaxed_in": "r²SCAN+U (U = 2.5 eV on Fe)", "starting_structure": "a calculated one from the Alexandria database"}, "values": {"anisotropy_constant_MJ_per_m3": 0.061, "anisotropy_energy_meV_per_magnetic_atom": 0.025, "easy_axis": "c", "hard_axis": "a", "direction_is_clear_of_the_known_error": false, "orbital_moments_μB": {"spins along c": {"Fe": 0.016}, "spins along b": {"Fe": 0.015}}}, "ground_state": {"method": "r²SCAN+U", "program": "dft", "energy_above_hull_meV_per_atom": 51, "magnetic_order": "antiferromagnetic"}, "notes_on_the_results": {"notes": ["Spin–orbit coupling is added to the collinear state by second variation. In r²SCAN the spin moments within atomic spheres are Fe ±3.89, O1 ±0.10, O2 ±0.08, O3 ±0.05 μB. This calculation leaves out the U, so its moments and gap differ from the ground state's. Without spin–orbit coupling, and on a rough k-mesh, the gap is about 2.0 eV.", "The easiest direction comes out as c. Spins along b cost 0.0252 meV per magnetic atom more, and along a, the hardest, 0.1167. The barrier between the first two is K = 0.061 MJ/m³. K is less than semilocal functionals usually miss by in an insulator, so which direction is easier isn't settled.", "In meV per magnetic atom, the energy along b less that along c is made of +0.0291 from spin–orbit coupling in second variation and −0.0038 from the dipolar fields between the atoms (without a sample's shape). Half the change in each element's spin–orbit energy is Fe +0.0186, As +0.0033, O +0.0061. That splits what two elements cause together equally between them, and would add up to the first part if second order were exact.", "Orbital moments are means over a site's atoms, projected on orthogonalised (Löwdin) atomic orbitals, in second variation, and positive where parallel to the atom's spin.", "The dipolar part is summed over the spin density of the run without spin–orbit coupling. It leaves out each atom's field on itself, taking an atom to be all the points that lie nearest to it. With touching spheres as the atoms, it would be −0.0034 meV per magnetic atom, in place of −0.0038.", "In its projected form, r²SCAN sees the spin density only along the direction that is being tested, so a tilt of the spins away from that direction has no exchange field. Symmetry lets the spins cant when they lie along some of these directions. The projected form leaves out the energy of that canting, which can exceed the whole anisotropy, and reverse its sign. Second variation in the multicollinear form, which includes canting but can also give an ion a false anisotropy, above all one of spin ½, would make the whole energy along b less that along c +0.0201 meV per magnetic atom, in place of +0.0252.", "The finest k-mesh has 256 points, with a smearing of 0.05 eV. The directions are compared by their free energies at that smearing. The PAW data and the cutoff, of 594 eV, are the defaults of the DFT code.", "The remaining notes are on the crystal's structure and ground state.", "The crystal lies 51 meV per atom above another structure of this formula, one from our own calculations in space group Pbcn.", "Another structure of this formula, a measured one (COD 1544550) in space group P2_1/c, lies 49 meV per atom below the crystal."]}, "run_times": {"this_property": ["r²SCAN single point (24 atoms, 32 k-points, spin-polarised): 12 s on 4 vCPUs (Intel Xeon).", "NumPy and SciPy, dipolar sum over the spin density: 10 s on 4 vCPUs (Intel Xeon).", "r²SCAN single point with force-theorem magnetic anisotropy, continued from the converged state, 3 runs (24 atoms, 32 k-points, spin-polarised): from 50 s to 3.6 min (256-point k-mesh for the non-self-consistent bands) on 4 vCPUs (Intel Xeon), summing to 7.1 min.", "Together these used 30 vCPU-minutes."]}}